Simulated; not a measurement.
{"formula": "Pa2IBr8", "space_group": "C2/m", "property": "relaxed structure and formation energy", "method": {"name": "r²SCAN+rVV10", "program": "dft", "known_error": "On compounds of Pa to Cm in our tests, with or without rVV10, it missed over 50 measured formation enthalpies by 0.07 to 0.08 eV per atom and 147 volumes by 2.2% on average. Its competing phases and elements may have used any of our builds. Put on one zero, their energies agreed within 0.13 meV per atom in nine of ten, but about one magnetic run in fifty ended in another state."}, "notes": ["The values with spin–orbit coupling rest on a further run, with no atom moved and the spins started along c. All the others leave it out. With Pa to Cm we haven't tested the coupling's effect on the formation energy against measurement, and it can differ much between functionals and between programs.", "The hull is built from a list of measured and predicted phases of these elements, in the same method. Most of those were relaxed by a learned potential and then loosely by DFT, which in a few left the potential's cell as it was.", "In our tests the cohesive energies of Th to Cm missed by up to 1 eV per atom.", "A label such as Br1 counts that element's sites, in the structure's order.", "Our list of phases has no other structure of this formula, so none was compared.", "Few compounds of Pa have been made, so a missing competing phase is likelier than usual.", "A partly filled 5f shell has several states in r²SCAN, and a calculation can end in one that is up to 0.1 eV per atom above the lowest, with another gap and another ranking of the magnetic orders.", "The moments on protactinium are the spins alone, without the orbital moment, which opposes the spin and is usually as large or larger. The real moments on protactinium, and their order, may be quite different, or they may vanish.", "Protactinium has no stable isotope, so this crystal is radioactive.", "r²SCAN+rVV10 can choose the wrong magnetic order, or give one to a crystal that really has none."], "caution": "Some of these results are doubtful; see the notes after them.", "structure": {"cell": {"a": 7.856, "b": 12.035, "c": 9.558, "beta": 99.05}, "sites": [["Pa", "4i", 0.1316, 0, 0.711], ["I", "2a", 0, 0, 0], ["Br", "4i", 0.2191, 0, 0.4347], ["Br", "4i", 0.4653, 0, 0.812], ["Br", "8j", 0.119, 0.2212, 0.7076]], "relaxed_in": "r²SCAN+rVV10", "before_relaxation": {"source": "a calculated one from the Alexandria database", "space_group": "C2/m", "cell": {"a": 8.957, "b": 12.949, "c": 9.573, "beta": 94.53}, "sites": [["Pa", "4i", 0.1212, 0, 0.7051], ["I", "2a", 0, 0, 0], ["Br", "4i", 0.1878, 0, 0.4189], ["Br", "4i", 0.4108, 0, 0.7932], ["Br", "8j", 0.1069, 0.2063, 0.7084]]}}, "values": {"formation_energy_eV_per_atom": -1.482, "energy_above_hull_meV_per_atom": 80, "cohesive_energy_eV_per_atom": 3.94, "band_gap_eV": 0.41, "gap_is_direct": true, "least_direct_gap_eV": 0.41, "density_g_per_cm3": 4.57, "volume_Å3_per_atom": 40.57, "magnetic_order": "ferromagnetic", "kind_of_order_is_decided_in_this_method": false, "net_moment_μB_per_formula_unit": 1.0, "formation_energy_with_spin_orbit_eV_per_atom": -1.49, "band_gap_with_spin_orbit_eV": 0.33, "dimensions_of_bonding": 1, "is_polar": false, "nearest_neighbours_Å": {"Pa–Br": 2.65, "Pa–I": 3.1}, "neighbours": {"Pa": "5 Br at 2.65 to 2.88 Å and 1 I at 3.10 Å [PaBr₅I octahedron, angles 84 to 97°]", "I": "2 Pa at 3.10 Å (180° apart)", "Br1": "2 Pa at 2.83 and 2.88 Å (96° apart)", "Br2": "1 Pa at 2.65 Å", "Br3": "1 Pa at 2.66 Å"}, "lowest_mixture_of_other_formulas": [{"formula": "PaBr4", "space_group": "I4_1/a", "share_of_atoms": 0.455, "formation_energy_eV_per_atom": -1.688, "structure_is_by_analogy": true}, {"formula": "PaBr5", "space_group": "P2_1/c", "share_of_atoms": 0.436, "formation_energy_eV_per_atom": -1.562, "structure_is_from": "the Materials Project"}, {"formula": "PaI5", "space_group": "P-1", "share_of_atoms": 0.109, "formation_energy_eV_per_atom": -1.032, "structure_is_by_analogy": true}], "energy_above_that_mixture_meV_per_atom": 80}, "notes_on_the_results": {"notes": ["DFT reaches this structure both by itself and after a learned potential has taken the relaxation's first steps. No distortion of lower symmetry was looked for, except any that an order of spins or orbitals brings, so the crystal may be unstable against one.", "The lowest orders that were compared lie within 1 meV per magnetic atom of each other, so in this method the crystal would order only below about 10 K, if at all, unless other pairs of spins couple more strongly.", "The crystal's relaxation moved far from the starting structure.", "Through its 1 I and 5 Br, Pa shares an edge with 1 Pa, and a corner with 1 Pa (Pa–I–Pa 180°).", "The strongest bonds, judged by their lengths, form chains, and the shortest contact between those is Br–Br at 3.55 Å.", "The formation energy is relative to tetragonal Pa, solid I₂ and solid Br₂.", "The PaBr₄ in the mixture lies 4 meV per atom below a measured form, which is in space group I4_1/amd (COD 1527192).", "The magnetic order is undecided, since the lowest states are too close to rank with confidence.", "The band gap is direct, at the zone-boundary point k = (0, 1, 0.5). Both edges of the gap belong to the majority spin. The valence bands are as high at the zone-boundary point k = (0, 0, 0.5), to within 0.01 eV. r²SCAN puts the filled 5f levels of protactinium too high and the empty ones too low, so the real gap may be much wider than r²SCAN's, as it was by 1.5 to 2 eV in our tests of three dioxides. Here k is in the reciprocal axes of the conventional cell.", "Spin–orbit coupling changes the gap by at most a third, and on average narrows the direct gaps by under a third of the least one, so the bands are taken not to be inverted by it."]}, "run_times": {"relaxation_and_ground_state": ["The learned potential PET-MAD, first guess at the structure, which DFT may not use (11 atoms): 21 s on 4 vCPUs (Intel Xeon).", "r²SCAN+rVV10 single point, 6 runs (11 atoms): from 7 s (30 k-points, light settings) to 27 s (16 k-points, spin-polarised) on 4 vCPUs (Intel Xeon), summing to 1.9 min.", "r²SCAN+rVV10 single point, 23 runs (spin-polarised): from 5 s (11 atoms, 36 k-points, light settings) to 26 s (44 atoms, 8 k-points, light settings) on 16 vCPUs, summing to 4.0 min.", "r²SCAN+rVV10 relaxation, 7 runs (spin-polarised): from 7 s (11 atoms, 24 k-points, 2 steps) to 29 s (22 atoms, 48 k-points, 2 steps) on 16 vCPUs, summing to 1.8 min.", "r²SCAN+rVV10 single point with band energies, 3 runs (11 atoms, spin-polarised): from 12 s (30 k-points, bands at 16 k-points) to 17 s (96 k-points, bands at 19 k-points) on 16 vCPUs, summing to 44 s.", "r²SCAN+rVV10+SOC single point with band energies, 2 runs (11 atoms, 30 k-points): 37 s (bands at 16 k-points) and 42 s (with a search for the band edges over many further k-points) on 16 vCPUs (Intel Xeon).", "Together these used 2.2 vCPU-hours."]}}